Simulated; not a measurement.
{"formula": "CrMnFeGa", "space_group": "I-4m2", "property": "orbital make-up of the electronic states", "method": {"name": "r²SCAN, with Löwdin's projections of the states", "program": "our DFT code", "known_error": "In our tests on 61 crystals, our DFT code and VASP agreed within 0.05 eV on a centre and 1 point on a share nine times in ten, but another choice of orbitals often changes a share by 10 to 60% of itself, and typically moves a centre by 0.1 eV, or by 0.3 for an early metal's d and 0.7 for a metal's p."}, "notes": ["Our DFT code projects the states on free atoms' orbitals, made orthogonal by Löwdin's method, and our own script averages over energy, so counts and shares are approximate.", "A shell's centre is the mean energy of the middle 80% of its filled states, over all its element's atoms, and its marks are the means around their 10% and 90% points. Its count includes its share of the bonds, so a formally empty shell has one too.", "Energies are from the Fermi level, and states are counted down to −12 eV, or −17 for Cr 3d, Ga 4s and Ga 4p. A shell may have gaps between its marks, so its centre is a mean and needn't be a level. Weight in a distant band can pull a mark far out, and the centre too.", "Densities of states are of both spins, and are converged to about 5%, except beside narrow peaks and in dips. Those at the Fermi level are averaged over about 0.1 eV, so beside a steep edge they take in its tail.", "The rest of the states lies in shells that aren't named, such as most elements' outer s, or in no orbital, as between the atoms. Most metals' empty p shells aren't projected on, so their neighbours' counts and shares take in part of that weight.", "The remaining notes are on the crystal's structure and ground state.", "r²SCAN puts the magnetic metals Cr, Fe and Co too low in energy beside many of their compounds, so one that has been made can seem unstable, most of all where that element is among its competing phases.", "r²SCAN can give a metal moments that are too large, or that the real one lacks, and can choose the wrong order."], "structure": {"cell": {"a": 3.771, "c": 7.476}, "sites": [["Cr", "2a", 0, 0, 0], ["Mn", "2c", 0, 0.5, 0.25], ["Fe", "2d", 0, 0.5, 0.75], ["Ga", "2b", 0, 0, 0.5]], "relaxed_in": "r²SCAN", "starting_structure": "a calculated one from the Open Quantum Materials Database"}, "values": {"filled_shells": {"Cr 3d": {"electrons_per_atom": 5.0, "centre_eV": -2.47, "lower_mark_eV": -4.4, "upper_mark_eV": -0.7}, "Mn 3d": {"electrons_per_atom": 5.7, "centre_eV": -2.9, "lower_mark_eV": -4.5, "upper_mark_eV": -1.2}, "Fe 3d": {"electrons_per_atom": 6.8, "centre_eV": -2.75, "lower_mark_eV": -4.4, "upper_mark_eV": -0.8}, "Ga 4s": {"electrons_per_atom": 1.3, "centre_eV": -7.48, "lower_mark_eV": -9.3, "upper_mark_eV": -2.6}, "Ga 4p": {"electrons_per_atom": 2.8, "centre_eV": -3.56, "lower_mark_eV": -6.2, "upper_mark_eV": -0.9}}, "states_at_the_fermi_level_per_eV_per_atom": 0.77, "mean_states_per_eV_per_atom_in_ranges_from_the_fermi_level": {"−1.5 to 0 eV": 0.69, "−0.3 to 0 eV": 0.63, "0 to 0.3 eV": 0.73, "0 to 1.5 eV": 0.77}, "shares_at_the_fermi_level_percent": {"Fe 3d": 35, "Mn 3d": 22, "Cr 3d": 22, "Ga 4p": 12, "Ga 4s": 2, "the rest": 7}, "states_at_the_fermi_level_per_eV_per_atom_of_its_element": {"Cr 3d": 0.68, "Mn 3d": 0.69, "Fe 3d": 1.09, "Ga 4s": 0.055, "Ga 4p": 0.36}}, "ground_state": {"method": "r²SCAN", "program": "our DFT code", "energy_above_hull_meV_per_atom": 87, "magnetic_order": "ferrimagnetic"}, "notes_on_the_results": {"notes": ["Within 1.5 eV of the Fermi level the density of states, per eV and atom and averaged over about 0.1 eV, is highest (1.08) at +1.35 eV. Within 1.5 eV of the Fermi level it is lowest (0.57) at −0.30 eV.", "The remaining notes are on the crystal's structure and ground state.", "The crystal's relaxation began in space group F-43m with 4 atoms in the primitive cell, and didn't keep that symmetry."]}, "run_times": {"this_property": ["Our DFT code, r²SCAN single point with density of states (8 atoms, 500 k-points, 2,601-point k-mesh for the density of states, spin-polarised): 56 s on 16 vCPUs (AMD EPYC)."]}}